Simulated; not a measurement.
{"material": "A free film of antipolar orthorhombic (Pbca) ZrO2 with (211) faces, 2 layers of cations thick, at its crystal's own lattice, bare", "series": ["A free film of ZrO2 with faces that come from the fluorite cube's {111}, 2 layers of cations thick, at its crystal's own lattice, bare. What changes is the phase and its face.", "A free film of antipolar orthorhombic (Pbca) ZrO2 with (211) faces, at its crystal's own lattice, bare. What changes is the thickness.", "A free film of a compound in the phase antipolar orthorhombic (Pbca) with (211) faces, 2 layers of cations thick, at its crystal's own lattice, bare. What changes is the compound."], "method": "Plane-wave PAW DFT in VASP 6.6.1, with static nuclei and a 600 eV cutoff, on a neutral periodic film of Zr16O32 with 14 Å of vacuum and a dipole correction. It was cut from the crystal's r²SCAN+rVV10 structure (indexed on a cell of 10.068, 5.263 and 5.085 Å at 90.0°, 90.0° and 90.0°), with a face of 7.318 × 12.447 Å at 88.8°. Energies are on a 1×1 k-mesh that is shifted off Γ. Levels are on a 2×2 one with Γ, which can miss a band's edge, and so are HSE06's energies, as differences from r²SCAN+rVV10's. One-shot HSE06 is HSE06's energy and levels on r²SCAN+rVV10's orbitals, without self-consistency. There is no vibrational energy, substrate or electrode. The learned potential PET-MAD, with an electrostatic term of ours, relaxed 417 arrangements of a face on 1 cut between the layers of cations, with the inside held, and then 22 whole films. It also relaxed 9 starts made from the forms that like films take at another thickness or strain, in a smaller cell or in a like compound. With steps from PET-MAD, r²SCAN+rVV10 relaxed 3 structures, and this is the lowest that keeps the phase. The others ended -0.12 and -0.73 eV from it. No larger cell was searched, and no other phase unless this film or a like one fell into it. Every atom was free, with no symmetry. The other functionals' values are single points on that structure and on its crystal's. By our own marks, a film keeps its phase if at most a twentieth of its middle layers' bonds break, as few are new, and as vectors they lie within 0.35 Å of the crystal's on average. A bond that moves by over 1.2 Å counts as broken.", "known_errors": ["r²SCAN+rVV10's bare surface energies, as means over Wulff shapes, against 17 measured on oxides, nearly all by calorimetry on powders: 28% off on average (our mark is 25%), and 7 are too large in size; the changes between them are 79% off (mark 50%), and 37 of 49 go the right way. This missed our marks. The measurements disagree too: monoclinic ZrO2 has 3.45 J/m² by its heat of solution (Radha et al., 2009), and 1.93 by that of adsorbing water (Drazin and Castro, 2015).", "r²SCAN+rVV10's shifts of the outer atoms, against 18 from diffraction on TiO2, Al2O3, MgO and ZnO: 64% off on average (our mark is 40%), and 12 are too large in size; 16 of 18 have the right sign. This missed our marks.", "The crystals' ionisation energies in HSE06, one-shot or self-consistent, against 9 from photoemission on oxides and GaN: 7% off on average (our mark is 10%), and 3 are too large in size; the changes between them are 71% off (mark 50%), and 24 of 27 go the right way. This missed our marks.", "A search with twice the effort, from another seed, found a lower form, by over 0.02 J/m², in 0 of 40 bare films that keep their phase. The largest gain was 0.00 J/m², or 0% of their mean surface energy.", "The records give the forms so found, but a film with no such start may have missed as much.", "In PBEsol, Quantum ESPRESSO's energies for each area differ from VASP's by 1.1% on average, in 82 of our bare films.", "On average over the 319 of our bare ZrO2 films that had both, one-shot HSE06 differs from self-consistent HSE06 by 0.2% in the energy for each area, +0.05 eV (+0.6%) in the ionisation energy and +0.12 eV (+2.4%) in the gap."], "doubts": ["Some of these results are doubtful; see the notes after them."], "thickness_at_the_crystal's_density_nm": 0.59, "r²SCAN+rVV10_phase": "Of the 62 bonds that its middle has as cut, it has broken 0, and it has made 0 new. As vectors they lie 0.25 Å from the crystal's. The coordination there is 5.6. So it keeps its phase. It is only metastable, as another film that was found lies 0.73 eV a cell (46 meV per cation) lower in r²SCAN+rVV10, at the same lattice. Of the 62 bonds that that one's middle has as cut, it has broken 14, and it has made 3 new. As vectors they lie 0.68 Å from the crystal's. The coordination there is 5.3. So it has left its phase, as it was cut.", "energies": {"about": "The film's energy over that of its crystal, for the area of its two faces, so it's their mean.", "surface_energy_J_per_m2": {"r²SCAN+rVV10": 1.465, "r²SCAN": 1.239, "PBEsol": 1.189, "LDA": 1.429, "one-shot HSE06": 1.145, "spread_as_percent_of_the_main_value": 22}, "the_compound's_usual_phase": "monoclinic (P2₁/c)", "the_film's_energy_over_that_phase's_crystal_meV_per_cation": {"r²SCAN+rVV10": 1061.6, "r²SCAN": 920.1, "PBEsol": 886.0, "LDA": 1041.6, "one-shot HSE06": 867.7}, "its_own_crystal's_part_of_that_meV_per_cation": {"r²SCAN+rVV10": 21.0, "r²SCAN": 39.8, "PBEsol": 41.0, "LDA": 26.4, "one-shot HSE06": 54.5}}, "r²SCAN+rVV10_stress": {"about": "The film's stress beyond its crystal's, as the mean of its two faces. It's positive where a face would shrink, and x is along the cell's first axis.", "surface_stress_N_per_m": {"xx": 3.71, "yy": 3.52, "xy": 0.2}}, "levels_eV": {"the_top's_vacuum_over_the_bottom's": {"r²SCAN+rVV10": 0.0, "r²SCAN": 0.0, "PBEsol": 0.0, "LDA": 0.0}, "about_the_edges": "Against the vacuum beside each face. The film's own edges are its last filled and first empty levels, wherever in the film they lie. The crystal's edges are those of the bulk, placed by the mean potential at the middle layers' cations, so they leave out surface states and confinement.", "the_film's_own_edges": {"r²SCAN+rVV10": {"top": {"ionisation_energy": 6.92, "electron_affinity": 2.93}, "bottom": {"ionisation_energy": 6.93, "electron_affinity": 2.94}, "gap": 3.99}, "one-shot HSE06": {"top": {"ionisation_energy": 7.67, "electron_affinity": 2.48}, "bottom": {"ionisation_energy": 7.67, "electron_affinity": 2.48}, "gap": 5.19}}, "the_crystal's_edges": {"r²SCAN+rVV10": {"top": {"ionisation_energy": 7.3, "electron_affinity": 2.96}, "bottom": {"ionisation_energy": 7.31, "electron_affinity": 2.96}, "gap": 4.34}, "one-shot HSE06": {"top": {"ionisation_energy": 8.06, "electron_affinity": 2.52}, "bottom": {"ionisation_energy": 8.06, "electron_affinity": 2.52}, "gap": 5.55}}}, "r²SCAN+rVV10_structure": {"about": "Coordinations are Hoppe's effective ones, with their weighted bond lengths. An anion's charge is Bader's, with its hydrogens'. A face's anions are those down to 1.2 Å under its outer layer of cations.", "space_group_within_0.05_A": "P-1", "its_cut_leaves_two_like_faces": true, "the_crystal": {"coordination": 6.8, "bond_A": 2.151, "bader_charge_e": 2.68, "anions": ["8 O on 3 cations at 2.12 Å, -1.34 e", "8 O on 4 cations at 2.19 Å, -1.35 e"]}, "layers_of_cations_from_the_top": {"coordination": [5.6, 5.6], "bond_A": [2.122, 2.122], "bader_charge_e": [2.65, 2.65]}, "spacings_between_them_A": [2.972], "their_changes_from_the_crystal's_percent": [0.5], "each_face's_anions_and_any_foreign_ones_inside": {"top": ["3 O on 2 cations at 2.00 Å, -1.27 e", "8 O on 3 cations at 2.17 Å, -1.34 e", "4 O on 4 cations at 2.20 Å, -1.34 e"], "bottom": ["3 O on 2 cations at 2.00 Å, -1.27 e", "8 O on 3 cations at 2.17 Å, -1.34 e", "4 O on 4 cations at 2.20 Å, -1.34 e"]}, "cell_A": [[7.318, 0.0, 0.0], [0.251, 12.445, 0.0], [0.0, 0.0, 19.1]], "fractional_positions": {"O": "0.9641 0.5705 0.6331; 0.0584 0.9763 0.6291; 0.3593 0.4778 0.6250; 0.2128 0.7492 0.6203; 0.6830 0.2297 0.6198; 0.6996 0.7681 0.6157; 0.1986 0.2462 0.6153; 0.4611 0.9893 0.5963; 0.7149 0.4272 0.5920; 0.9488 0.1496 0.5461; 0.4533 0.6542 0.5412; 0.1037 0.4250 0.5293; 0.4475 0.1747 0.5288; 0.8039 0.9403 0.5270; 0.9324 0.6903 0.5248; 0.1916 0.8674 0.5133; 0.4545 0.3778 0.4869; 0.7136 0.5551 0.4752; 0.8425 0.3050 0.4731; 0.1989 0.0705 0.4714; 0.5424 0.8204 0.4708; 0.1926 0.5910 0.4588; 0.6976 0.0957 0.4541; 0.9311 0.8182 0.4081; 0.1852 0.2559 0.4039; 0.4476 0.9993 0.3849; 0.9464 0.4771 0.3844; 0.9634 0.0156 0.3803; 0.4332 0.4960 0.3798; 0.2868 0.7675 0.3751; 0.5876 0.2689 0.3711; 0.6819 0.6748 0.3669", "Zr": "0.4585 0.3391 0.5877; 0.9769 0.8359 0.5870; 0.2100 0.0880 0.5805; 0.7357 0.6000 0.5795; 0.1921 0.5822 0.5762; 0.9257 0.3192 0.5748; 0.4445 0.8166 0.5730; 0.6735 0.0896 0.5642; 0.9730 0.1555 0.4361; 0.2013 0.4286 0.4270; 0.7203 0.9261 0.4253; 0.4539 0.6629 0.4238; 0.9103 0.6455 0.4205; 0.4363 0.1574 0.4198; 0.6692 0.4092 0.4132; 0.1878 0.9063 0.4124"}}, "notes_on_the_results": {"doubts": ["No barrier towards the lower film was calculated, so this one may only rest on a shoulder on the way there."]}, "run_times": ["a crystal's r²SCAN+rVV10 relaxation in VASP, with steps from PET-MAD, 10 runs (12 to 24 atoms): 274 to 1,537 s each on 16 vCPUs (AMD EPYC, Intel Xeon).", "a search of the faces with the learned potential PET-MAD, 2 runs (48 atoms): 334 to 415 s each on 16 vCPUs (AMD EPYC).", "a film's r²SCAN+rVV10 relaxation in VASP, with steps from PET-MAD, 3 runs (48 atoms): 351 to 553 s each on 16 vCPUs (AMD EPYC, Intel Xeon).", "relaxations with the learned potential PET-MAD (48 atoms): 82 s on 8 vCPUs (Intel Xeon).", "a film's single points in VASP, in r²SCAN+rVV10, r²SCAN, PBEsol and the LDA, with Bader's charges by critic2 (48 atoms): 656 s on 16 vCPUs (AMD EPYC).", "a film's one-shot HSE06 single point in VASP, after one in r²SCAN+rVV10 (48 atoms): 982 s on 32 vCPUs (AMD EPYC).", "a crystal's single points in VASP, in r²SCAN+rVV10, r²SCAN, PBEsol and the LDA, with Bader's charges by critic2 (24 atoms): 391 s on 8 vCPUs (AMD EPYC).", "a crystal's one-shot HSE06 single point in VASP, after one in r²SCAN+rVV10, 2 runs (24 atoms): 330 to 955 s each on 16 vCPUs (AMD EPYC).", "a crystal's single points in VASP, in r²SCAN+rVV10, r²SCAN, PBEsol and the LDA, with Bader's charges by critic2, 2 runs (12 to 24 atoms): 179 to 523 s each on 16 vCPUs (AMD EPYC).", "a crystal's one-shot HSE06 single point in VASP, after one in r²SCAN+rVV10 (12 atoms): 197 s on 8 vCPUs (AMD EPYC).", "a crystal's r²SCAN+rVV10 relaxation in VASP, with steps from PET-MAD, 2 runs (12 atoms): 330 to 446 s each on 8 vCPUs (Intel Xeon)."]}